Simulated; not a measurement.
{"formula": "Mg4TeSe3", "space_group": "R3m", "property": "point defect", "of": {"defect": "Mn on Mg's site", "site": ["Mg", "3a", 0, 0, 0]}, "method": {"name": "r²SCAN+rVV10 supercell at one k-point, searched from several starting structures in PBEsol, corrected for its size, and set against HSE06's band edges", "program": "VASP 6.6.1, with our DFT code for the band edges and the permittivity, and pydefect 0.10.1 for the correction", "known_error": "Twenty-nine levels of Ti to Cu, nearly all in tetrahedral semiconductors, were 0.2 eV from measured ones on average, but both in gaps of over 3.5 eV were 0.8 too high; formation energies were 0.5 eV off for Schottky and Frenkel pairs, nearly all in halides, and a like calculation of neutral oxygen vacancies was 0.8 eV off."}, "notes": ["Charges from +3 to −1 were calculated, in a supercell of 56 atoms whose images lie 11.3 Å apart. There, at one mean-value k-point, away from Γ, VASP relaxed 31 defect structures with PBEsol, and then, with r²SCAN+rVV10, the best at each charge that the defect held. A relaxation stops, often at its first step in the second functional, once it is predicted to gain under 4 meV more in the first or 8 meV in the second, and that gain is counted. One that runs out of steps may have up to 50 meV left. The size correction (after Kumagai and Oba) uses a static permittivity of 6.9. Of three sites it is on the one that is lowest at a charge of +3, by 0.46 and 0.91 eV in PBEsol. Its other charges were started only there, and on another site its levels may differ. Of the four sites that Mg has, only three were calculated.", "Where Mn has a partly filled d or f shell, its levels are less sure, since r²SCAN misplaces such a shell.", "The remaining notes are on the crystal's structure and ground state.", "The gap in r²SCAN+rVV10 is typically 20 to 30% too narrow, by our tests.", "With spin–orbit coupling a gap in r²SCAN+rVV10 is usually too narrow, so it needn't be nearer the real one than the gap without."], "caution": "Some of these results are doubtful; see the notes after them.", "values": {"host_band_gap_eV": 2.46, "stable_charges": [1, 0], "transition_levels": [{"charges": "+1/0", "above_valence_band_eV": 0.14, "below_conduction_band_eV": 2.32}], "formation_energy_with_fermi_level_at_valence_band_top_eV": {"+2": 0.69, "+1": -0.08, "0": 0.06, "-1": 3.27}, "formation_energy_with_fermi_level_in_mid_gap_eV": 0.06, "growth_for_these_energies": {"favours_the_defect": "most", "chemical_potentials_from_elements_at_0_K_eV": {"Mn": 0.0, "Mg": -0.92}, "in_equilibrium_with": ["the phases into which the crystal would decompose, in its place", "solid MgTe from the Materials Project", "solid MnTe from our own calculations"]}, "unpaired_electrons": {"+1": 4, "0": 5}}, "structure": {"cell": {"a": 4.278, "c": 42.023}, "sites": [["Mg", "3a", 0, 0, 0], ["Mg", "3a", 0, 0, 0.2403], ["Mg", "3a", 0, 0, 0.4936], ["Mg", "3a", 0, 0, 0.7467], ["Te", "3a", 0, 0, 0.3065], ["Se", "3a", 0, 0, 0.0611], ["Se", "3a", 0, 0, 0.5547], ["Se", "3a", 0, 0, 0.8078]], "relaxed_in": "r²SCAN+rVV10", "starting_structure": "a calculated one, made by putting other elements into a structure from the Materials Project or the Crystallography Open Database and relaxing it with the learned potential PET-OMat"}, "ground_state": {"method": "r²SCAN+rVV10", "program": "our DFT code", "energy_above_hull_meV_per_atom": 37, "magnetic_order": "none"}, "notes_on_the_results": {"notes": ["Aligned by the mean electrostatic potential, HSE06's valence-band top lies 0.28 eV below r²SCAN+rVV10's, and its conduction-band bottom 0.03 eV above r²SCAN+rVV10's, whose gap is 2.15 eV with the supercell's settings. These values leave out spin–orbit coupling, which narrows the ground state's gap by 0.27 eV. Unless it is said below, a deep level stays put while those edges move, so its depth changes by that edge's shift.", "At a charge of +1, with four unpaired electrons and 90% of the atoms' spin on one Mn, it has 1 Se at 2.51 Å and 3 Te at 2.68 Å, where Mg had 1 Se at 2.57 Å and 3 Te at 2.72 Å. At a charge of 0, with five unpaired electrons and 98% of the atoms' spin on one Mn, it has 1 Se at 2.54 Å and 3 Te at 2.71 Å, where Mg had 1 Se at 2.57 Å and 3 Te at 2.72 Å.", "These energies put the crystal 37 meV per atom above its competing phases of other formulas, so it is taken as level with them, which narrows the chemical potentials' range or fixes them.", "With the Fermi level at the valence-band top, the formation energy is 2.75 eV at a charge of +3. By these runs that charge is never stable, and in a larger cell the defect may not keep it.", "Elemental Mn is taken as antiferromagnetic, body-centred cubic δ-Mn. That came out below α-Mn, the real form at room temperature, in the collinear magnetic orders that we calculated. With the Fermi level less than 0.08 eV above the valence-band top its energy is below zero, so it would form until it had pushed the Fermi level back.", "At a charge of +2, where it isn't stable, the last carriers may be the band's own, which only so small a cell holds near the defect. The level (+1/0) lies inside r²SCAN's own valence band, and would leave the gap if it moved with that edge to HSE06's. Only the nearest neighbours are listed, so longer bonds may be left out. HSE06 often makes so wide a gap too narrow, by a few tenths of an eV or, in the widest, by over 2 eV, so levels may lie further from one edge or both than is given, and one just inside the true gap may be missed. The edges' error also passes into the formation energies of charged states, and of those with a shallow or localised carrier."]}, "run_times": {"this_property": ["Our DFT code, r²SCAN single point, 2 runs (8 atoms): 5 s (49 k-points) and 6 s (196 k-points) on 4 vCPUs (AMD EPYC 9R45).", "Our DFT code, r²SCAN single point with band energies, 3 runs (8 atoms): from 6 s (49 k-points, bands at 8 k-points) to 15 s (49 k-points, bands at 41 k-points) on 4 vCPUs, summing to 30 s.", "Our DFT code, HSE06 single point with band energies (8 atoms, 49 k-points, bands at 1 k-point): 48 s on 16 vCPUs (Intel Xeon).", "Our DFT code, r²SCAN DFPT Γ-point phonons, permittivity and Born charges with their ground state (8 atoms, 100 k-points, further k-points of its own for the field's response): 5 s on one H100 GPU.", "pydefect, finite-size charge corrections, 30 runs: 2 to 3 s each on 4 vCPUs, summing to 67 s.", "Its runs, timed or not, include those on the perfect crystal, and any on an element, but not those behind its hull of competing phases."]}}